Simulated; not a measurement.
{"formula": "Tl2O3", "space_group": "Ia-3", "property": "relaxed structure and ground state", "method": {"name": "r²SCANh", "program": "dft", "in_general": "The crystal is relaxed with density functional theory in a plane-wave PAW code, using r²SCANh, a hybrid of r²SCAN with a tenth of exact exchange, with spin. DFT starts from a learned potential's guess (PET-MAD or PET-OMat) where that lies near the starting structure, and from the starting structure too where the guess goes far. A few collinear magnetic orders are tried wherever a moment survives, and the relaxation keeps the starting symmetry unless such an order lowers it. All this is at 0 K, for perfectly ordered crystals, without zero-point energy, spin–orbit coupling, a Hubbard U or long-range dispersion forces. Here r²SCAN relaxes each crystal first and searches its magnetic orders. r²SCANh then relaxes it again on a coarser k-mesh, and its energy is corrected to the usual mesh by the change that r²SCAN shows between the two. That leaves an error of about 2 meV per atom in an insulator, and up to 20 in a metal. Where both functionals give a crystal no moments and a gap of over 0.15 eV, and r²SCAN shows that the coarser mesh displaces its structure, that is corrected in the same way."}, "values": {"volume_Å3_per_atom": 14.66, "density_g_per_cm3": 10.35, "formation_energy_eV_per_atom": -0.748, "band_gap_eV": 0.17, "least_direct_gap_eV": 0.17, "magnetic_order": "none"}, "structure": {"cell": {"a": 10.545}, "sites": [["Tl", "8a", 0, 0, 0], ["Tl", "24d", 0.283, 0, 0.25], ["O", "48e", 0.0958, 0.1386, 0.633]], "relaxed_in": "r²SCANh", "starting_structure": "a measured one from the Crystallography Open Database", "before_relaxation": {"space_group": "Ia-3", "cell": {"a": 10.536}, "sites": [["Tl", "8a", 0, 0, 0], ["Tl", "24d", 0.2843, 0, 0.25], ["O", "48e", 0.1069, 0.1482, 0.6397]]}}, "measured": ["Measured at an unlisted temperature: a = 10.536 Å (Berastegui et al., Solid State Sciences 6, 433, 2004; COD 1535188). The relaxed volume is 0.3% larger. In the measured cell, the relaxed fractional coordinates put every atom within 0.17 Å of its measured place. One Tl atom's 6 nearest O in the measured crystal lie at a mean of 2.42 Å, and in the relaxed one the same atoms lie at a mean of 2.26 Å. Either the calculation or the measurement may be at fault, since published coordinates are often much less sure than the cell."], "notes_on_the_results": {"notes": ["Relaxed Tl₂O₃: space group Ia-3, 40 atoms in the primitive cell, 14.66 Å³ per atom, 10.35 g/cm³", "Neighbours: Tl1 has 6 O at 2.26 Å [TlO₆ octahedron, angles 81 to 99°]. Tl2 has 6 O (2 at 2.21 and 4 at 2.30 Å). O has 4 Tl (1 at 2.21, 1 at 2.26 and 2 at 2.30 Å). The shortest Tl–Tl distance is 3.49 Å.", "DFT ends in this structure both from the starting structure and from a learned potential's guess. Those two relaxations were in r²SCAN, from whose result r²SCANh went on.", "Formation energy: −0.748 eV per atom, from hcp Tl (space group P6_3/mmc) and O₂ molecules.", "Magnetism: no moments.", "r²SCAN had relaxed the crystal to 14.90 Å³ per atom.", "Band gap (r²SCANh): 0.17 eV, direct, at Γ. On this structure r²SCAN has no gap."]}, "run_times": {"this_calculation": ["The learned potential PET-MAD, first guess at the structure, which DFT may not use (40 atoms): 13 s on 4 vCPUs (Intel Xeon).", "r²SCAN single point, 3 runs (40 atoms): from 9 s (3×3×3 k-mesh, spin-polarised) to 31 s (6×6×6 k-mesh) on 16 vCPUs, summing to 51 s.", "r²SCAN single point, 4 runs (40 atoms): from 8 s (3×3×3 k-mesh) to 71 s (32 k-points, spin-polarised, light settings) on 4 vCPUs, summing to 1.9 min.", "r²SCAN relaxation (40 atoms, 4×4×4 k-mesh, 4 steps): 3 s on one H100 GPU.", "r²SCAN relaxation (40 atoms, 3×3×3 k-mesh, 5 steps): 11 s on 16 vCPUs (Intel Xeon).", "r²SCANh relaxation (40 atoms, 3×3×3 k-mesh, 6 steps): 3.8 min on 32 vCPUs (AMD EPYC).", "r²SCAN single point with band energies, 4 runs (40 atoms, 5×5×5 k-mesh): from 8 s (bands at 12 k-points) to 35 s (bands at 91 k-points) on 16 vCPUs, summing to 77 s.", "r²SCANh single point (40 atoms, 3×3×3 k-mesh): 48 s on 16 vCPUs (Intel Xeon).", "r²SCANh single point with band energies, 3 runs (40 atoms, 3×3×3 k-mesh): from 32 s (bands at 1 k-point) to 56 s (bands at 2 k-points) on 32 vCPUs (AMD EPYC), summing to 2.0 min.", "Together these used 4.1 vCPU-hours and 3 s of an H100."]}}